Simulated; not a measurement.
{"fragment": "Ti(cyclo[CCHCHCHCH])", "formula": "TiC5H4", "face": "Ti₅Si₃(0001)", "about": "Part of a network of reactions for the thermal atomic layer deposition of Ti5Si3 on itself. The slab was cut from the crystal at rev-vdW-DF2's lattice (a = 7.444, c = 5.105 Å), and is 7.7 Å thick, with its lowest 53% of atoms held and Si and Ti outermost. In rev-vdW-DF2 it had the lowest surface energy of 13 endings of 3 low-index faces that aren't polar, each in its smallest cell, at chemical potentials midway between those of the film's equilibria with its two neighbouring solids. It's a magnet in rev-vdW-DF2, with up to 0.3 μB on an atom, and the learned potentials that proposed its structures take no spin. In rev-vdW-DF2's tests of this slab with Cl, CO and an adatom, a finer k-mesh than the energies' moved an energy of adsorption by up to 0.005 eV (0.2%), and more held layers by 0.08 eV (3.8%), where the percentages are of those energies' mean size. The moments lie in the slab's held underside, and the calculated crystal has none. They vary by a few μB a cell with the method and the k-mesh, at little cost in energy. r²SCAN+rVV10 would make the clean slab a stronger magnet, and 10 meV an atom lower than without spin, but that state isn't used.", "method": "Plane-wave PAW DFT. rev-vdW-DF2 made the structures and vibrations, from starts that learned potentials proposed, and r²SCAN+rVV10, optB88-vdW and RPBE are single points on those structures. optB88-vdW is close kin to rev-vdW-DF2, so their agreement shows little, and RPBE has no dispersion, so it binds large fragments too weakly. A star marks what is adsorbed. Each fragment is alone in its cell on a clean face, where a film that grows is crowded and rough. Energies are electronic, with no zero-point energy unless they say so. The slab is Ti54Si36, with its lowest 48 atoms held, in a cell of 1.44 nm² by 25 Å, with a dipole correction. Its k-mesh is 2×2 shifted for structures and 3×3 shifted for energies, which are extrapolated from a Gaussian smearing of 0.2 eV. Each energy had a search for lower electronic states. rev-vdW-DF2's also tested for a magnet, and the other methods have spin only where it found one. Free molecules and solids were relaxed in rev-vdW-DF2 too, in cells and meshes of their own, and each method has one cutoff for them and the slab. Atoms count as bonded within 1.22 times the sum of their covalent radii plus 0.1 Å, and hollows of different stacking aren't told apart. Wavenumbers are with the slab held still, so by the reduced mass the stretch of a bond to one of its atoms is too low, by up to about half where that atom is much the lighter.", "search": "The learned potential PET-MAD relaxed 112 starts, which were made by docking it at random sites. It then tried 96 changes to the lowest. Another learned potential relaxed 144 more starts. DFT relaxed 5 of the proposed structures.", "known_errors": ["Against 9 binding energies of H, O and small molecules on Ru, Rh and Ir, derived from measurements, the mean absolute error was 0.33 eV (29% of the mean size) in rev-vdW-DF2, 0.49 (43%) in r²SCAN+rVV10, 0.33 (29%) in optB88-vdW and 0.29 (25%) in RPBE. In rev-vdW-DF2, all of them were too strong. RPBE's error is mostly that of NH₃ and two alkanes, which it binds too weakly or not at all. In rev-vdW-DF2, 7 differences between them of over 0.2 eV (0.61 on average) were 25% off, and 100% had the right sign. So rev-vdW-DF2 missed our pass mark (0.2 eV and 25%, with differences under 50% off and 85% right in sign). Trends between faces are barely tested. No measured case had a halogen, a precursor or a large ligand, or was on Mo or a compound.", "In all 26 whole reactions that were checked against tabulated enthalpies (of metal halides, carbonyls and RuO₄), all four methods put the way from the gaseous precursor to the film too far uphill, by a mean 1.6 to 1.9 eV a molecule (47% to 57% of the mean size). Their spread doesn't show this error, and how it's shared among the steps is unknown.", "A random 75 early fragments were searched again, about three times as hard and from another seed. In rev-vdW-DF2 that found a state over 0.1 eV lower (3% of a mean formation energy) in 6 of them, by at most 0.8 eV. The larger ones among them had had about 50 to 65 starts on PET-MAD, where later ones have 112."], "first_starts_that_became_something_else_on_PET-MAD": {"TiH(cyclo[CCCHCHCH])*": 21, "Ti(CHCHCHCHC)*": 2, "Ti(cyclo[CCCHCHCH])* + H*": 1}, "formation_energy_eV": {"reaction": "Ti(solid) + 5 CH4(g) → Ti(cyclo[CCHCHCHCH])* + 8 H2(g)", "rev-vdW-DF2": 3.82, "r²SCAN+rVV10": 4.47, "optB88-vdW": 3.93, "RPBE": 5.41, "range": "1.59 eV, 36% of their mean size (0.65 eV without RPBE)", "signs": "agree"}, "in_rev-vdW-DF2": {"bonded": "Ti to 3 Si and 4 Ti; C to 1 Si and 2 Ti; C to 1 Ti", "bonds_to_the_slab_Å": {"Ti1–Ti(s)": [2.6, 2.96, 3.25, 3.4], "Ti1–Si(s)": [2.61, 2.62, 2.73], "C2–Si(s)": [2.08], "C2–Ti(s)": [2.43, 2.52], "C9–Ti(s)": [2.35]}, "own_bonds_Å": {"Ti1–C2": 2.38, "Ti1–C3": 2.37, "C2–C3": 1.47, "Ti1–C5": 2.38, "C3–C5": 1.42, "Ti1–C7": 2.35, "C5–C7": 1.42, "Ti1–C9": 2.31, "C2–C9": 1.47, "C7–C9": 1.42}, "bader_charge_e": "not given, as its basins were doubtful", "work_function_eV": {"clean": 4.54, "with_it": 4.05}, "d_band_centre_of_the_bonded_atoms_when_clean_eV": 1.0, "moment_of_the_cell_μB": {"clean": 2.07, "with_it": 1.34}, "largest_move_of_a_slab_atom_Å": 0.36, "wavenumbers_cm-1": "95 105 138 187 198 231 302 315 341 550 582 757 768 782 818 827 854 942 1019 1049 1080 1105 1250 1307 1371 1386 2851 3104 3122 3136", "poses_and_their_eV_above_it_on_the_structures_mesh": [["Ti to 3 Si and 4 Ti; C to 1 Si and 2 Ti; C to 1 Ti", 0.0], ["Ti to 3 Si and 4 Ti; C to 1 Ti (×3); C to 2 Ti (×2); H to 1 Ti", 0.2], ["Ti to 3 Si and 3 Ti; C to 1 Si and 2 Ti; C to 2 Ti; C to 1 Ti (×3)", 0.24], ["Ti to 3 Si and 4 Ti; C to 1 Ti", 0.41], ["Ti to 3 Si and 4 Ti; C to 1 Si; C to 1 Ti (×3); C to 3 Ti", 0.48]], "structure_Å": "Ti1 0.00 0.00 1.29; C2 -2.23 -0.81 1.48; C3 -1.35 -1.66 2.31; H4 -1.24 -2.74 2.15; C5 -0.78 -0.91 3.35; H6 -0.10 -1.29 4.12; C7 -1.23 0.43 3.24; H8 -1.00 1.26 3.91; C9 -2.10 0.51 2.11; H10 -2.76 1.38 1.94; Ti(s) 0.29 0.12 -1.29; Ti(s) 2.39 1.90 -0.21; Ti(s) 0.83 -2.76 -0.20; Ti(s) -2.39 0.95 -0.18; Si(s) 2.36 -0.76 0.15; Si(s) -1.44 -1.45 -0.33; Si(s) -0.11 2.34 0.11; Ti(s) -3.96 -1.73 -0.10"}, "doubts": ["Some of these results are doubtful; see the notes after them."], "notes_on_the_results": {"doubts": ["It has no spin in r²SCAN+rVV10, which would make the slab a stronger magnet. Its energy includes rev-vdW-DF2's change with spin less the clean slab's, of -0.02 eV.", "It had the program's warning on its electronic state: unconfirmed state."]}, "run_times": ["a search for a fragment's poses with the learned potential PET-MAD (100 atoms): 1,231 s on 16 vCPUs (Intel Xeon).", "relaxations with a learned potential, and not DFT (100 atoms): 24 s on one shared H100.", "rev-vdW-DF2 relaxation of a slab, 6 runs (90 to 100 atoms): 360 to 855 s each on 16 vCPUs (AMD EPYC, Intel Xeon).", "rev-vdW-DF2 single point on a slab, with a search for lower electronic states, 5 runs (90 to 100 atoms): 38 to 9,352 s each on 16 vCPUs (AMD EPYC, Intel Xeon).", "r²SCAN+rVV10 single point on a slab, with a search for lower electronic states, 2 runs (90 to 100 atoms): 213 to 334 s each on 16 vCPUs (AMD EPYC, Intel Xeon).", "optB88-vdW single point on a slab, with a search for lower electronic states, 2 runs (90 to 100 atoms): 889 to 3,418 s each on 16 vCPUs (AMD EPYC, Intel Xeon).", "RPBE single point on a slab, with a search for lower electronic states, 2 runs (90 to 100 atoms): 1,175 to 2,542 s each on 16 vCPUs (AMD EPYC, Intel Xeon).", "rev-vdW-DF2 force constants of an adsorbate by finite differences in the DFT code, 2 runs (100 atoms): 2,349 to 3,999 s each on 16 vCPUs (Intel Xeon)."]}